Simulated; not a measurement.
{"material": "amorphous SiO₂/largely crystalline HfO₂ with an oxide layer of 75% Ti and 25% Pr", "family": "dipole layers between amorphous silica and largely crystalline hafnia", "design": {"dopant": "Ti", "codopant": "Pr", "share": 25}, "added_cations_1e14_per_cm2": {"Pr": 1.81, "Ti": 5.44}, "method": "Learned potentials made this structure. NEP89 quenched the two films, and PET-MAD relaxed them, and then, with every mass set to 25 u, melted the middle of the stack at 5000 K, held it at 3200 K for 4.5 ps, cooled it to 1400 K in 9 ps and then to 100 K, and relaxed it. r²SCAN in our DFT code at 500 eV (PAW, Γ point, dipole correction) then relaxed it for up to 12 steps, towards 0.12 eV/Å. Atoms tagged 0 stayed where the potentials put them, and those tagged 2 moved as one body. The undoped stacks' and crystalline oxides' values were calculated beforehand in our DFT code, with the same PAW files. A threshold shift is the vacuum step of a blank, which is the same stack with a layer of HfO₂, less this stack's. The learned potential is poor for open 4f shells, so it melted La in place of Pr, and only the DFT relaxation tells the two apart. There Pr is trivalent, with its 4f electrons held in the core, so their levels are left out of the gap.", "check_against_measurements": "This method missed its check: for six elements, differences between mean shifts were 0.32 V off, where 0.25 was allowed and predicting no change gives 0.44. That supports a large change's direction, and not its size. The other quantities are unchecked. No measured shift was compared for Pr. Measured with Ti alone, in other stacks: about +0.25 V for 1 nm of its oxide (Maeng et al., Applied Physics Letters 96, 082905, 2010).", "limits": "There is no silicon channel, gate metal or fixed charge, and the layer was put at the interface by hand. The potentials have no explicit long-range electrostatics. PET-MAD's energies favour large dipoles more than r²SCAN's do, so it probably exaggerates differences between layers. The slab's free faces can set its gap. The melt's height is fixed by an assumed volume for each oxide, which the added thickness mostly repeats.", "note": "This is one small glass. Its step scatters from glass to glass by 0.6 to 1.2 V, depending on the layer, so only the mean of many is a prediction. A state's shares are as our DFT code divides it among the atoms, and another division would give other shares.", "caution": "Some of these results are doubtful; see the notes after them.", "zero_of_the_shifts": "The blank only adds HfO₂ to HfO₂, which should shift nothing, yet its vacuum step lies 0.26 ± 0.05 V from that of the stack with no layer, for an unknown cause. So the zero of these shifts is unsure by about that much, and those from the blank were mostly more negative than the measured ones. This layer's mean shift is negative from the blank and positive from the stack with no layer, so the calculation doesn't show which way it moves a threshold.", "threshold_shift_of_all_cells_V": {"mean": -0.144, "standard_error": 0.068, "cells": 127, "mean_from_the_stack_with_no_layer": 0.122}, "r2SCAN": {"vacuum_step_hafnia_less_silica_eV": -1.307, "slab_gap_eV": 3.414, "highest_filled_state_shares": {"O": 0.95, "Si": 0.0, "Hf": 0.05, "Ti": 0.0, "Pr": 0.0}, "lowest_empty_state_shares": {"O": 0.21, "Si": 0.01, "Hf": 0.04, "Ti": 0.74, "Pr": 0.0}, "threshold_shift_V": -0.032, "largest_force_left_eV_per_angstrom": 0.074, "dopants": {"Pr": {"effective_coordination_number": 7.34, "oxygen_bond_angstrom": 2.534, "share_of_its_oxygens_on_Si": 0.4, "share_of_its_oxygens_on_Hf": 0.53}, "Ti": {"effective_coordination_number": 4.46, "oxygen_bond_angstrom": 1.865, "share_of_its_oxygens_on_Si": 0.44, "share_of_its_oxygens_on_Hf": 0.56}}, "Si_O_Si_bridges": 42, "oxygens_on_one_Si": 12, "O_O_bonds": 0}, "structure_from_the_learned_potentials": {"cell_angstrom": [10.5, 10.5, 30.0], "elements": "O Si O O O O Si O O O Si O O O Si O O Si O Si O Si O O O Si O Si Si O Si Si O O O O Si O O O O O Si O O O O O Si Si Si Si O O O O O O O O Si O O Si Si Si O O Si O Si O Hf O O O Hf Hf Hf O O O Hf Hf O O O Hf Hf O O Hf O O O O Hf O O Hf Hf Hf O O O O O O Hf O Hf O O O O O Hf O Hf Hf O Hf O Hf O O O O O O Hf O Hf O O O O O Hf Hf O O O O O O Ti Pr Pr O O Ti Ti O Ti O O O O Ti O O Ti O O O O", "tags": "10101111011001011011101010001011110111000010000100101010010000010110110022222221112212211212111112211222112221112121212121212121221122121211121111111111111111111111111", "positions_angstrom": [[8.205, 9.146, 16.465], [9.276, 6.598, 9.205], [9.965, 1.726, 13.293], [2.996, 5.014, 5.488], [6.589, 3.322, 10.814], [7.303, 8.989, 12.87], [3.004, 4.174, 12.403], [9.595, 10.003, 11.783], [1.563, 6.036, 7.219], [8.833, 6.068, 10.637], [9.934, 1.121, 11.789], [9.256, 2.443, 7.772], [2.486, 1.594, 9.212], [7.226, 0.549, 14.701], [8.118, 1.306, 7.661], [8.776, 1.947, 11.033], [5.369, 9.096, 11.145], [5.619, 5.34, 8.759], [3.11, 10.42, 11.724], [3.77, 9.225, 10.82], [9.578, 4.825, 13.004], [3.418, 9.474, 7.742], [4.644, 4.276, 12.435], [8.483, 7.932, 8.686], [4.879, 9.991, 13.58], [4.455, 5.193, 6.19], [5.246, 6.572, 5.828], [1.819, 4.564, 6.555], [8.508, 10.319, 15.366], [4.248, 5.209, 7.848], [3.256, 10.199, 13.305], [1.545, 2.613, 10.056], [2.376, 5.652, 12.755], [2.445, 3.597, 10.998], [0.328, 7.123, 9.151], [7.365, 9.346, 20.105], [8.912, 8.96, 12.848], [2.988, 6.465, 18.558], [0.644, 3.569, 9.059], [4.739, 2.2, 7.905], [10.146, 8.079, 6.777], [4.772, 8.794, 7.166], [5.726, 8.864, 12.708], [6.522, 4.073, 8.24], [7.016, 1.912, 6.627], [3.622, 9.763, 9.344], [6.17, 6.789, 8.286], [6.511, 1.13, 12.045], [5.922, 2.996, 7.148], [5.887, 7.631, 6.913], [7.216, 1.84, 10.678], [8.675, 8.676, 7.261], [2.415, 0.793, 14.11], [8.685, 10.321, 7.31], [0.747, 1.562, 10.995], [0.257, 4.085, 6.452], [2.465, 3.141, 7.076], [9.236, 7.383, 12.747], [2.119, 8.528, 7.595], [7.323, 1.287, 9.076], [10.026, 3.853, 7.905], [3.101, 0.407, 7.009], [5.366, 3.873, 5.888], [5.973, 4.618, 11.569], [0.922, 7.451, 7.658], [8.669, 5.94, 12.227], [7.102, 5.476, 12.388], [9.201, 5.213, 8.306], [6.409, 1.576, 13.678], [5.403, 5.488, 10.328], [3.167, 1.871, 7.757], [7.318, 8.254, 6.423], [9.734, 2.404, 22.983], [8.379, 9.408, 24.443], [3.129, 5.904, 24.453], [8.379, 5.904, 24.445], [9.747, 5.903, 22.976], [7.078, 4.152, 24.082], [9.747, 9.405, 22.974], [0.766, 5.97, 20.542], [3.111, 8.966, 17.366], [0.016, 8.663, 18.03], [1.832, 7.654, 24.083], [7.084, 7.655, 24.074], [8.515, 1.104, 18.444], [8.321, 0.668, 22.493], [5.929, 2.406, 24.511], [5.865, 2.002, 18.429], [9.487, 7.272, 16.892], [3.071, 4.147, 22.502], [5.685, 8.225, 16.21], [1.824, 0.656, 24.09], [2.293, 3.422, 16.217], [1.36, 0.504, 18.475], [8.304, 5.814, 16.126], [3.04, 1.03, 16.453], [4.035, 7.258, 16.839], [0.677, 2.404, 24.512], [5.6, 4.152, 22.698], [2.411, 2.23, 17.969], [0.328, 4.633, 19.061], [4.495, 5.905, 22.98], [0.351, 4.152, 22.7], [5.939, 5.91, 24.503], [5.798, 10.483, 17.994], [9.252, 2.51, 20.864], [3.083, 7.656, 22.499], [5.599, 0.658, 22.698], [4.482, 2.406, 22.99], [3.927, 1.265, 19.268], [2.459, 6.97, 20.523], [4.238, 5.96, 20.777], [5.94, 9.403, 24.504], [7.138, 5.924, 20.797], [5.61, 7.656, 22.686], [4.692, 9.142, 20.89], [7.078, 0.657, 24.082], [6.039, 4.116, 19.274], [4.494, 9.406, 22.982], [8.292, 0.643, 20.372], [3.12, 2.407, 24.471], [6.35, 7.735, 20.516], [8.322, 4.145, 22.494], [7.623, 3.946, 20.572], [0.688, 5.908, 24.507], [2.539, 8.823, 13.847], [3.128, 9.407, 24.454], [2.196, 8.876, 19.993], [0.351, 0.659, 22.699], [3.07, 0.668, 22.504], [4.149, 4.806, 18.922], [5.256, 8.021, 18.759], [1.826, 4.152, 24.089], [8.371, 2.406, 24.462], [0.318, 7.522, 15.499], [0.361, 7.655, 22.69], [9.921, 9.846, 20.725], [8.334, 7.657, 22.489], [3.998, 9.785, 19.091], [7.209, 5.184, 17.59], [7.635, 7.207, 18.224], [0.687, 9.402, 24.506], [0.222, 2.836, 18.004], [6.687, 1.99, 20.304], [2.478, 3.368, 13.69], [9.57, 0.84, 16.052], [9.1, 3.233, 13.881], [1.37, 9.705, 15.962], [1.156, 5.196, 15.145], [4.352, 3.118, 17.715], [8.743, 4.561, 19.006], [0.626, 9.652, 19.37], [6.634, 8.779, 17.571], [2.306, 3.905, 19.234], [3.26, 2.219, 15.044], [4.988, 2.013, 14.357], [3.118, 7.858, 11.407], [7.331, 2.932, 13.744], [7.344, 3.053, 17.198], [9.157, 2.283, 17.19], [5.096, 7.439, 13.208], [3.123, 6.627, 15.192], [3.289, 7.212, 13.18], [0.275, 5.765, 17.518], [9.429, 9.548, 14.266], [5.231, 5.641, 17.342], [9.676, 3.451, 15.525]]}, "structure_after_r2SCAN": {"cell_angstrom": [10.5, 10.5, 30.0], "elements": "O Si O O O O Si O O O Si O O O Si O O Si O Si O Si O O O Si O Si Si O Si Si O O O O Si O O O O O Si O O O O O Si Si Si Si O O O O O O O O Si O O Si Si Si O O Si O Si O Hf O O O Hf Hf Hf O O O Hf Hf O O O Hf Hf O O Hf O O O O Hf O O Hf Hf Hf O O O O O O Hf O Hf O O O O O Hf O Hf Hf O Hf O Hf O O O O O O Hf O Hf O O O O O Hf Hf O O O O O O Ti Pr Pr O O Ti Ti O Ti O O O O Ti O O Ti O O O O", "tags": "10101111011001011011101010001011110111000010000100101010010000010110110022222221112212211212111112211222112221112121212121212121221122121211121111111111111111111111111", "positions_angstrom": [[8.399, 9.103, 16.366], [9.276, 6.598, 9.205], [9.989, 1.678, 13.236], [2.996, 5.014, 5.488], [6.586, 3.306, 10.833], [7.352, 8.969, 12.851], [3.022, 4.188, 12.381], [9.574, 10.001, 11.662], [1.563, 6.036, 7.219], [8.818, 6.038, 10.615], [9.944, 1.11, 11.722], [9.256, 2.443, 7.772], [2.486, 1.594, 9.212], [7.374, 0.541, 14.702], [8.118, 1.306, 7.661], [8.826, 1.998, 10.972], [5.409, 9.084, 11.12], [5.619, 5.34, 8.759], [3.197, 10.449, 11.725], [3.808, 9.234, 10.817], [9.657, 4.824, 12.961], [3.418, 9.474, 7.742], [4.657, 4.305, 12.425], [8.483, 7.932, 8.686], [4.966, 9.986, 13.562], [4.455, 5.193, 6.19], [5.246, 6.572, 5.828], [1.819, 4.564, 6.555], [8.693, 10.298, 15.286], [4.248, 5.209, 7.848], [3.349, 10.226, 13.305], [1.554, 2.618, 10.05], [2.377, 5.658, 12.737], [2.458, 3.606, 10.982], [0.328, 7.123, 9.151], [7.612, 9.297, 20.002], [8.956, 8.951, 12.76], [3.195, 6.424, 18.468], [0.644, 3.569, 9.059], [4.739, 2.2, 7.905], [10.146, 8.079, 6.777], [4.772, 8.794, 7.166], [5.778, 8.847, 12.682], [6.522, 4.073, 8.24], [7.016, 1.912, 6.627], [3.622, 9.763, 9.344], [6.17, 6.789, 8.286], [6.635, 1.111, 12.058], [5.922, 2.996, 7.148], [5.887, 7.631, 6.913], [7.257, 1.848, 10.674], [8.675, 8.676, 7.261], [2.506, 0.82, 14.099], [8.685, 10.321, 7.31], [0.777, 1.542, 10.965], [0.257, 4.085, 6.452], [2.465, 3.141, 7.076], [9.277, 7.374, 12.679], [2.119, 8.528, 7.595], [7.323, 1.287, 9.076], [10.026, 3.853, 7.905], [3.101, 0.407, 7.009], [5.366, 3.873, 5.888], [5.999, 4.621, 11.573], [0.922, 7.451, 7.658], [8.704, 5.921, 12.209], [7.142, 5.452, 12.398], [9.201, 5.213, 8.306], [6.546, 1.572, 13.681], [5.436, 5.492, 10.329], [3.167, 1.871, 7.757], [7.318, 8.254, 6.423], [10.067, 2.343, 22.851], [8.712, 9.347, 24.312], [3.461, 5.843, 24.321], [8.711, 5.842, 24.313], [10.079, 5.842, 22.844], [7.41, 4.09, 23.95], [10.079, 9.344, 22.843], [0.983, 5.922, 20.452], [3.312, 8.932, 17.26], [0.24, 8.646, 17.894], [2.165, 7.593, 23.951], [7.416, 7.594, 23.943], [8.794, 1.01, 18.336], [8.653, 0.607, 22.361], [6.262, 2.345, 24.379], [6.065, 1.954, 18.346], [9.671, 7.246, 16.803], [3.403, 4.085, 22.37], [5.857, 8.18, 16.068], [2.157, 0.595, 23.958], [2.48, 3.429, 16.205], [1.612, 0.444, 18.431], [8.511, 5.761, 16.042], [3.215, 1.021, 16.397], [4.214, 7.218, 16.752], [1.009, 2.343, 24.381], [5.932, 4.091, 22.566], [2.62, 2.198, 17.936], [0.539, 4.59, 18.972], [4.827, 5.843, 22.849], [0.683, 4.091, 22.568], [6.271, 5.848, 24.371], [6.004, 10.441, 17.87], [9.53, 2.456, 20.726], [3.416, 7.595, 22.367], [5.931, 0.597, 22.567], [4.815, 2.344, 22.858], [4.169, 1.222, 19.194], [2.705, 6.897, 20.431], [4.514, 5.92, 20.646], [6.272, 9.342, 24.373], [7.373, 5.854, 20.689], [5.942, 7.595, 22.555], [4.97, 9.093, 20.758], [7.41, 0.596, 23.95], [6.248, 4.041, 19.194], [4.826, 9.345, 22.851], [8.547, 0.579, 20.259], [3.453, 2.346, 24.339], [6.608, 7.668, 20.35], [8.654, 4.084, 22.362], [7.861, 3.887, 20.477], [1.02, 5.847, 24.375], [2.64, 8.847, 13.86], [3.461, 9.346, 24.323], [2.447, 8.794, 19.902], [0.683, 0.598, 22.568], [3.402, 0.607, 22.372], [4.383, 4.763, 18.818], [5.444, 7.991, 18.616], [2.158, 4.09, 23.957], [8.704, 2.345, 24.33], [0.441, 7.494, 15.387], [0.694, 7.594, 22.558], [10.182, 9.772, 20.622], [8.667, 7.595, 22.357], [4.212, 9.74, 18.993], [7.416, 5.131, 17.493], [7.796, 7.16, 18.145], [1.019, 9.34, 24.374], [0.45, 2.779, 17.938], [6.947, 1.919, 20.198], [2.519, 3.375, 13.672], [9.806, 0.772, 15.964], [9.221, 3.225, 13.842], [1.522, 9.696, 15.926], [1.277, 5.157, 15.091], [4.565, 3.071, 17.62], [8.958, 4.521, 18.902], [0.876, 9.569, 19.276], [6.802, 8.739, 17.426], [2.526, 3.888, 19.158], [3.388, 2.246, 15.022], [5.111, 2.007, 14.312], [3.134, 7.885, 11.414], [7.45, 2.936, 13.762], [7.571, 2.981, 17.133], [9.385, 2.233, 17.116], [5.135, 7.425, 13.164], [3.239, 6.582, 15.144], [3.327, 7.21, 13.167], [0.47, 5.732, 17.435], [9.551, 9.54, 14.142], [5.439, 5.596, 17.244], [9.89, 3.404, 15.464]]}, "notes_on_the_results": {"known_limit": "Where our DFT code holds a lanthanide's 4f shell in the core, it uses pslibrary's PAW files with an added f projector. That projector was set by agreement with VASP, so a repeat in VASP isn't wholly independent. "}, "run_times": ["melt and quench of 2 cells with the learned potential PET-MAD, 64 runs (167 atoms): 2,218 to 6,392 s each on 4 vCPUs (AMD EPYC, Intel Xeon).", "r²SCAN relaxation in our DFT code, 128 runs (167 atoms): 130 to 1,013 s each on 16 vCPUs (AMD EPYC, Intel Xeon).", "HSE06 single point in our DFT code, 4 runs (167 atoms): 500 to 757 s each on 16 vCPUs (AMD EPYC)."]}